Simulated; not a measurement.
{"formula": "BaZnPF", "space_group": "P4/nmm", "property": "vacancy", "of": {"defect": "Zn vacancy", "charge": 0}, "method": {"name": "r²SCAN supercell, relaxed in a fixed cell", "program": "dft", "known_error": "In 25 pure metals the vacancy's energy was 0.3 eV from the measured one on average and up to 1.1 eV off, and five vacancies other than O's in compounds with a gap were 0.2 to 1.1 eV too low; no alloy or metallic compound was checked, and of magnetic compounds only two oxides, whose O vacancies were 0.3 and 0.9 eV too high."}, "notes": ["It is in a supercell of 64 atoms that repeats every 11.7 Å.", "In the compound the chemical potential of Zn is at most its element's, and wherever it is lower, the vacancy costs less by as much.", "This functional tends to spread holes that may really be localised, with a distortion and a deep level, and no starting structure was made to localise a single one.", "Only the neutral defect was calculated, though in a crystal with a gap a charged one may cost less."], "caution": "Some of these results are doubtful; see the notes after them.", "structure": {"origin_choice": 2, "cell": {"a": 4.141, "c": 9.497}, "sites": [["Ba", "2c", 0.25, 0.25, 0.3312], ["Zn", "2a", 0.75, 0.25, 0], ["P", "2c", 0.25, 0.25, 0.8531], ["F", "2b", 0.75, 0.25, 0.5]], "relaxed_in": "r²SCAN", "starting_structure": "a measured one from the Crystallography Open Database"}, "values": {"formation_energy_with_its_atom_put_in_its_element_eV": 2.08, "the_same_with_no_atom_moved_eV": 2.56, "element_as": "hcp Zn (space group P6_3/mmc)", "change_of_net_moment_muB": 0.0}, "ground_state": {"method": "r²SCAN", "program": "dft", "energy_above_hull_meV_per_atom": 0, "magnetic_order": "none"}, "notes_on_the_results": {"notes": ["Relaxing moves the nearest atoms: 4 P by 0.10 Å outwards; 4 Zn by 0.16 Å inwards.", "The crystal's gap in r²SCAN is 0.72 eV, and the vacancy leaves 2.0 holes in the valence band or near it. Electrons or holes crowd the band of so small a cell, and an estimate of that, 0.19 eV, has been taken off the energy. Even so, the vacancy's energy can lie 0.5 eV from a lone one's.", "A learned potential (PET-OMat) gave DFT its first guess, and found no other low minimum by pushing the atoms around this vacancy. Two further starting structures for DFT had a new bond between two of the vacancy's anions. Those gave no clearly lower form. Also relaxed: the same site from a starting structure with bonded anions, 0.53 eV higher (its largest move is P's 0.86 Å and its shortest new contact is P–P at 2.35 Å); the same site from a starting structure with bonded anions, 0.83 eV higher (its largest move is P's 0.91 Å and its shortest new contact is P–P at 2.35 Å).", "The remaining notes are on the crystal's structure and ground state.", "At its size, the gap in r²SCAN is typically 20 to 40% too narrow, by our tests, and can be under half the real one."]}, "run_times": {"this_property": ["The learned potential PET-OMat, relaxations of a supercell with a vacancy (63 atoms, 1 defect position): 27 s on 16 vCPUs (AMD EPYC).", "r²SCAN relaxation in a fixed cell, 4 runs (2×2×2 k-mesh): from 18 s (64 atoms, 4 steps) to 31 s (63 atoms, 7 steps) on 16 vCPUs (AMD EPYC), summing to 92 s.", "r²SCAN single point, 7 runs (63 atoms): from 23 s (32 k-points) to 31 s (2×2×2 k-mesh, spin-polarised) on 16 vCPUs (AMD EPYC), summing to 3.3 min.", "r²SCAN single point, 2 runs: 8 s (8 atoms, 64 k-points) and 32 s (63 atoms, 2×2×2 k-mesh) on 4 vCPUs (AMD EPYC).", "Together these used 87 vCPU-minutes.", "Its runs, timed or not, include those on the perfect crystal, but not any shared ones behind its element's energy."]}}